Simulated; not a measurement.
{"material": "amorphous Al₀.₇Zn₀.₃O₁.₃₅ on GaN", "family": "amorphous insulators on GaN and silicon carbide", "design": {"channel": "GaN", "host": "Al", "guest": "Zn", "share": 0.3, "nitrogen": 0}, "what": "one periodic stack of amorphous Al₀.₇Zn₀.₃O₁.₃₅ and GaN(0001), with two interfaces", "formula": "Al40Ga120Zn17H18N120O86", "method": "Quenched from the melt with the learned potential PET-MAD, and partly relaxed in r²SCAN with the channel's inner planes held. The barriers use this stack's line-up, HSE06 edges for the channel, and dielectric-dependent PBE0 edges for the vibrating glass. The channel is two mirrored halves, whose backs are capped with hydrogen and face each other across a gap.", "check_against_measurements": {"summary": "Barriers for holes were compared with 18 photoemission values from three groups, mostly of simple oxides on GaN. A change of insulator within one group's values was 0.63 eV off, against 1.03 eV for predicting no change, but among the metal oxides alone it was hardly better than predicting no change. Barriers for electrons failed the same check (1.6 eV off, no better than no change), and oxynitrides, the interface's own dipole and the other properties are unchecked.", "properties": {"barrier for holes": {"bar": "missed, with an error in a change of 0.63 eV, where 0.5 was allowed and predicting no change gives 1.03", "least_change_taken_as_resolved": "0.65 eV"}}, "failed": {"barrier for electrons": "an error in a change of 1.63 eV, against a bar of 0.50 and 1.60 for predicting no change"}}, "known_limit": "Against 12 measured cases on GaN and SiC, ten of this method's conduction edges were within about 0.8 eV, as often high as low. MgO's was about 3 eV too low, and that of an oxide of Al and Ti 1.5 eV too high. So a change in the barrier for electrons between insulators was no better than predicting none.", "caveats": ["By our own rule, a cell is partly crystallised if its cations' strongest Bragg peak is over half a perfect crystal's. Glassy ones have 0.15 to 0.4 of it, and some lie between.", "The hybrid's gaps of these glasses can miss those of real films by about 2 eV either way. Silica's is 9.9 eV against a measured 8.9 (Afanas'ev and Stesmans, 2000), and MgO's barriers on GaN are 2.3 eV for holes and 0.1 for electrons, against a measured 1.2 and 2.8 (Supardan and colleagues, 2019)."], "against_photoemission": "This very pair wasn't compared. In the check's Al₂O₃ on GaN, the insulator's conduction edge over the channel's valence edge is 0.13 eV above the median of 3 series of measurements (whose values span 0.8 eV), and the barrier for holes is within 0.1 eV of the median of 2 series of measurements (whose values span 0.8 eV). This design may miss by another amount.", "quench_ps": 13.8, "partly_crystallised": false, "strongest_bragg_peak_of_the_cations": 0.264, "barriers_ev": {"electrons": 2.258, "holes": 0.639}, "r2scan_gap_at_one_k_point_ev": 0.903, "largest_force_left_ev_angstrom": 0.074, "structure_from_learned_potential": {"lattice_angstrom": [[9.567, 5.524, 0.0], [-9.567, 5.524, 0.0], [0.0, 0.0, 47.216]], "sites_fractional": [["Ga", 0.0003, 0.5019, 0.5925], ["Ga", 0.1652, 0.8315, 0.5944], ["Ga", 0.0051, 0.0016, 0.5939], ["Ga", 0.1685, 0.3345, 0.5869], ["Ga", 0.3394, 0.6669, 0.5972], ["Ga", 0.3359, 0.166, 0.5953], ["Ga", 0.5008, 0.4997, 0.5956], ["Ga", 0.6725, 0.8405, 0.5934], ["Ga", 0.5006, 0.0002, 0.5939], ["Ga", 0.666, 0.3346, 0.5919], ["Ga", 0.8328, 0.67, 0.5925], ["Ga", 0.8312, 0.1668, 0.5942], ["N", 0.1718, 0.6672, 0.5817], ["N", 0.3316, 0.9978, 0.5813], ["N", 0.1725, 0.17, 0.5803], ["N", 0.3362, 0.5016, 0.5808], ["N", 0.5012, 0.8323, 0.581], ["N", 0.4991, 0.3343, 0.5802], ["N", 0.6636, 0.6682, 0.5809], ["N", 0.8403, 0.0063, 0.5803], ["N", 0.6666, 0.1672, 0.5797], ["N", 0.834, 0.5031, 0.5798], ["N", 0.0023, 0.8332, 0.5793], ["N", 0.9992, 0.332, 0.5804], ["Ga", 0.1683, 0.6674, 0.5398], ["Ga", 0.333, 0.9994, 0.5396], ["Ga", 0.1676, 0.1652, 0.5385], ["Ga", 0.336, 0.5026, 0.5388], ["Ga", 0.4999, 0.8327, 0.5396], ["Ga", 0.4992, 0.3333, 0.5392], ["Ga", 0.666, 0.6665, 0.5393], ["Ga", 0.8344, 0.0008, 0.5391], ["Ga", 0.6662, 0.1662, 0.5388], ["Ga", 0.8331, 0.5006, 0.5386], ["Ga", 0.0007, 0.833, 0.5387], ["Ga", 0.9981, 0.3326, 0.5382], ["N", 0.0, 0.5, 0.5257], ["N", 0.1667, 0.8333, 0.5257], ["N", 0.0, 0.0, 0.5257], ["N", 0.1667, 0.3333, 0.5257], ["N", 0.3333, 0.6667, 0.5257], ["N", 0.3333, 0.1667, 0.5257], ["N", 0.5, 0.5, 0.5257], ["N", 0.6667, 0.8333, 0.5257], ["N", 0.5, 0.0, 0.5257], ["N", 0.6667, 0.3333, 0.5257], ["N", 0.8333, 0.6667, 0.5257], ["N", 0.8333, 0.1667, 0.5257], ["Ga", 0.0, 0.5, 0.4842], ["Ga", 0.1667, 0.8333, 0.4842], ["Ga", 0.0, 0.0, 0.4842], ["Ga", 0.1667, 0.3333, 0.4842], ["Ga", 0.3333, 0.6667, 0.4842], ["Ga", 0.3333, 0.1667, 0.4842], ["Ga", 0.5, 0.5, 0.4842], ["Ga", 0.6667, 0.8333, 0.4842], ["Ga", 0.5, 0.0, 0.4842], ["Ga", 0.6667, 0.3333, 0.4842], ["Ga", 0.8333, 0.6667, 0.4842], ["Ga", 0.8333, 0.1667, 0.4842], ["N", 0.1667, 0.6667, 0.4707], ["N", 0.3333, 1.0, 0.4707], ["N", 0.1667, 0.1667, 0.4707], ["N", 0.3333, 0.5, 0.4707], ["N", 0.5, 0.8333, 0.4707], ["N", 0.5, 0.3333, 0.4707], ["N", 0.6667, 0.6667, 0.4707], ["N", 0.8333, 1.0, 0.4707], ["N", 0.6667, 0.1667, 0.4707], ["N", 0.8333, 0.5, 0.4707], ["N", 0.0, 0.8333, 0.4707], ["N", 1.0, 0.3333, 0.4707], ["Ga", 0.1667, 0.6667, 0.4292], ["Ga", 0.3333, 1.0, 0.4292], ["Ga", 0.1667, 0.1667, 0.4292], ["Ga", 0.3333, 0.5, 0.4292], ["Ga", 0.5, 0.8333, 0.4292], ["Ga", 0.5, 0.3333, 0.4292], ["Ga", 0.6667, 0.6667, 0.4292], ["Ga", 0.8333, 1.0, 0.4292], ["Ga", 0.6667, 0.1667, 0.4292], ["Ga", 0.8333, 0.5, 0.4292], ["Ga", 0.0, 0.8333, 0.4292], ["Ga", 1.0, 0.3333, 0.4292], ["N", 0.0, 0.5, 0.4157], ["N", 0.1667, 0.8333, 0.4157], ["N", 0.0, 0.0, 0.4157], ["N", 0.1667, 0.3333, 0.4157], ["N", 0.3333, 0.6667, 0.4157], ["N", 0.3333, 0.1667, 0.4157], ["N", 0.5, 0.5, 0.4157], ["N", 0.6667, 0.8333, 0.4157], ["N", 0.5, 0.0, 0.4157], ["N", 0.6667, 0.3333, 0.4157], ["N", 0.8333, 0.6667, 0.4157], ["N", 0.8333, 0.1667, 0.4157], ["Ga", 0.0, 0.5, 0.3742], ["Ga", 0.1667, 0.8333, 0.3742], ["Ga", 0.0, 0.0, 0.3742], ["Ga", 0.1667, 0.3333, 0.3742], ["Ga", 0.3333, 0.6667, 0.3742], ["Ga", 0.3333, 0.1667, 0.3742], ["Ga", 0.5, 0.5, 0.3742], ["Ga", 0.6667, 0.8333, 0.3742], ["Ga", 0.5, 0.0, 0.3742], ["Ga", 0.6667, 0.3333, 0.3742], ["Ga", 0.8333, 0.6667, 0.3742], ["Ga", 0.8333, 0.1667, 0.3742], ["N", 0.1667, 0.6667, 0.3607], ["N", 0.3333, 1.0, 0.3607], ["N", 0.1667, 0.1667, 0.3607], ["N", 0.3333, 0.5, 0.3607], ["N", 0.5, 0.8333, 0.3607], ["N", 0.5, 0.3333, 0.3607], ["N", 0.6667, 0.6667, 0.3607], ["N", 0.8333, 1.0, 0.3607], ["N", 0.6667, 0.1667, 0.3607], ["N", 0.8333, 0.5, 0.3607], ["N", 0.0, 0.8333, 0.3607], ["N", 1.0, 0.3333, 0.3607], ["H", 0.3333, 1.0, 0.3391], ["H", 0.1667, 0.1667, 0.3391], ["H", 0.3333, 0.5, 0.3391], ["H", 0.5, 0.8333, 0.3391], ["H", 0.6667, 0.6667, 0.3391], ["H", 0.6667, 0.1667, 0.3391], ["H", 0.8333, 0.5, 0.3391], ["H", 0.0, 0.8333, 0.3391], ["H", 1.0, 0.3333, 0.3391], ["Ga", 0.9984, 0.5013, 0.9994], ["Ga", 0.1676, 0.8332, 0.9976], ["Ga", 0.0036, 0.0013, 0.0011], ["Ga", 0.1701, 0.3368, 0.0016], ["Ga", 0.3349, 0.6651, 0.999], ["Ga", 0.3391, 0.1703, 0.0018], ["Ga", 0.505, 0.5016, 0.0009], ["Ga", 0.6705, 0.8323, 0.0005], ["Ga", 0.5055, 0.0013, 0.9992], ["Ga", 0.6686, 0.332, 0.0028], ["Ga", 0.8351, 0.6681, 0.0013], ["Ga", 0.836, 0.1706, 0.9998], ["N", 0.1689, 0.6657, 0.0123], ["N", 0.3366, 0.9986, 0.0118], ["N", 0.17, 0.1686, 0.0148], ["N", 0.3387, 0.5038, 0.0136], ["N", 0.5015, 0.8326, 0.0123], ["N", 0.5034, 0.3358, 0.0152], ["N", 0.6708, 0.6695, 0.0146], ["N", 0.8346, 0.0019, 0.0126], ["N", 0.6675, 0.1633, 0.0146], ["N", 0.835, 0.5018, 0.0141], ["N", 0.0027, 0.8342, 0.0137], ["N", 0.0018, 0.3372, 0.0134], ["Ga", 0.1669, 0.6665, 0.0542], ["Ga", 0.3335, 0.9989, 0.0543], ["Ga", 0.1674, 0.1671, 0.0555], ["Ga", 0.3345, 0.5011, 0.055], ["Ga", 0.5, 0.8331, 0.0545], ["Ga", 0.5003, 0.3338, 0.0558], ["Ga", 0.6675, 0.667, 0.0555], ["Ga", 0.8338, 0.0006, 0.0547], ["Ga", 0.6665, 0.1654, 0.0554], ["Ga", 0.8341, 0.5004, 0.0554], ["Ga", 0.0008, 0.8336, 0.055], ["Ga", 0.0002, 0.334, 0.0549], ["N", 0.0, 0.5, 0.0686], ["N", 0.1667, 0.8333, 0.0686], ["N", 0.0, 0.0, 0.0686], ["N", 0.1667, 0.3333, 0.0686], ["N", 0.3333, 0.6667, 0.0686], ["N", 0.3333, 0.1667, 0.0686], ["N", 0.5, 0.5, 0.0686], ["N", 0.6667, 0.8333, 0.0686], ["N", 0.5, 0.0, 0.0686], ["N", 0.6667, 0.3333, 0.0686], ["N", 0.8333, 0.6667, 0.0686], ["N", 0.8333, 0.1667, 0.0686], ["Ga", 0.0, 0.5, 0.11], ["Ga", 0.1667, 0.8333, 0.11], ["Ga", 0.0, 0.0, 0.11], ["Ga", 0.1667, 0.3333, 0.11], ["Ga", 0.3333, 0.6667, 0.11], ["Ga", 0.3333, 0.1667, 0.11], ["Ga", 0.5, 0.5, 0.11], ["Ga", 0.6667, 0.8333, 0.11], ["Ga", 0.5, 0.0, 0.11], ["Ga", 0.6667, 0.3333, 0.11], ["Ga", 0.8333, 0.6667, 0.11], ["Ga", 0.8333, 0.1667, 0.11], ["N", 0.1667, 0.6667, 0.1236], ["N", 0.3333, 1.0, 0.1236], ["N", 0.1667, 0.1667, 0.1236], ["N", 0.3333, 0.5, 0.1236], ["N", 0.5, 0.8333, 0.1236], ["N", 0.5, 0.3333, 0.1236], ["N", 0.6667, 0.6667, 0.1236], ["N", 0.8333, 1.0, 0.1236], ["N", 0.6667, 0.1667, 0.1236], ["N", 0.8333, 0.5, 0.1236], ["N", 0.0, 0.8333, 0.1236], ["N", 1.0, 0.3333, 0.1236], ["Ga", 0.1667, 0.6667, 0.165], ["Ga", 0.3333, 1.0, 0.165], ["Ga", 0.1667, 0.1667, 0.165], ["Ga", 0.3333, 0.5, 0.165], ["Ga", 0.5, 0.8333, 0.165], ["Ga", 0.5, 0.3333, 0.165], ["Ga", 0.6667, 0.6667, 0.165], ["Ga", 0.8333, 1.0, 0.165], ["Ga", 0.6667, 0.1667, 0.165], ["Ga", 0.8333, 0.5, 0.165], ["Ga", 0.0, 0.8333, 0.165], ["Ga", 1.0, 0.3333, 0.165], ["N", 0.0, 0.5, 0.1786], ["N", 0.1667, 0.8333, 0.1786], ["N", 0.0, 0.0, 0.1786], ["N", 0.1667, 0.3333, 0.1786], ["N", 0.3333, 0.6667, 0.1786], ["N", 0.3333, 0.1667, 0.1786], ["N", 0.5, 0.5, 0.1786], ["N", 0.6667, 0.8333, 0.1786], ["N", 0.5, 0.0, 0.1786], ["N", 0.6667, 0.3333, 0.1786], ["N", 0.8333, 0.6667, 0.1786], ["N", 0.8333, 0.1667, 0.1786], ["Ga", 0.0, 0.5, 0.22], ["Ga", 0.1667, 0.8333, 0.22], ["Ga", 0.0, 0.0, 0.22], ["Ga", 0.1667, 0.3333, 0.22], ["Ga", 0.3333, 0.6667, 0.22], ["Ga", 0.3333, 0.1667, 0.22], ["Ga", 0.5, 0.5, 0.22], ["Ga", 0.6667, 0.8333, 0.22], ["Ga", 0.5, 0.0, 0.22], ["Ga", 0.6667, 0.3333, 0.22], ["Ga", 0.8333, 0.6667, 0.22], ["Ga", 0.8333, 0.1667, 0.22], ["N", 0.1667, 0.6667, 0.2336], ["N", 0.3333, 1.0, 0.2336], ["N", 0.1667, 0.1667, 0.2336], ["N", 0.3333, 0.5, 0.2336], ["N", 0.5, 0.8333, 0.2336], ["N", 0.5, 0.3333, 0.2336], ["N", 0.6667, 0.6667, 0.2336], ["N", 0.8333, 1.0, 0.2336], ["N", 0.6667, 0.1667, 0.2336], ["N", 0.8333, 0.5, 0.2336], ["N", 0.0, 0.8333, 0.2336], ["N", 1.0, 0.3333, 0.2336], ["H", 0.3333, 1.0, 0.2552], ["H", 0.1667, 0.1667, 0.2552], ["H", 0.3333, 0.5, 0.2552], ["H", 0.5, 0.8333, 0.2552], ["H", 0.6667, 0.6667, 0.2552], ["H", 0.6667, 0.1667, 0.2552], ["H", 0.8333, 0.5, 0.2552], ["H", 0.0, 0.8333, 0.2552], ["H", 1.0, 0.3333, 0.2552], ["Al", 0.5166, 0.8282, 0.9458], ["O", 0.4051, 0.5029, 0.703], ["O", 0.6498, 0.0003, 0.685], ["Zn", 0.4349, 0.5868, 0.6657], ["O", 0.6466, 0.7496, 0.7347], ["O", 0.9077, 0.9073, 0.7985], ["O", 0.8108, 0.804, 0.9126], ["Zn", 0.4061, 0.0016, 0.8587], ["Al", 0.86, 0.528, 0.7946], ["Zn", 0.5203, 0.3429, 0.9464], ["O", 0.6298, 0.5572, 0.9125], ["Al", 0.8863, 0.1637, 0.8737], ["O", 0.4513, 0.7668, 0.7126], ["Al", 0.4245, 0.7297, 0.8831], ["O", 0.9936, 0.7174, 0.7853], ["O", 0.6516, 0.3036, 0.9648], ["O", 0.8583, 0.1686, 0.7611], ["Al", 0.3817, 0.5937, 0.7985], ["Al", 0.5837, 0.606, 0.8418], ["Al", 0.825, 0.3459, 0.6453], ["Zn", 0.1836, 0.2632, 0.7847], ["O", 0.3415, 0.1969, 0.963], ["O", 0.5478, 0.7012, 0.8165], ["O", 0.3565, 0.9305, 0.6879], ["Al", 0.986, 0.6707, 0.9465], ["Al", 0.3638, 0.8323, 0.7637], ["O", 0.7702, 0.4698, 0.8838], ["O", 0.3464, 0.102, 0.8348], ["O", 0.015, 0.3083, 0.7091], ["O", 0.652, 0.8013, 0.9602], ["O", 0.0502, 0.0048, 0.6303], ["Al", 0.518, 0.338, 0.6473], ["Al", 0.9527, 0.1652, 0.7309], ["Al", 0.5034, 0.1844, 0.7507], ["Zn", 0.0476, 0.6401, 0.7525], ["Zn", 0.8747, 0.7556, 0.8243], ["O", 0.0781, 0.4131, 0.9201], ["O", 0.5638, 0.8321, 0.9089], ["O", 0.1586, 0.6109, 0.6881], ["Zn", 0.16, 0.6364, 0.6481], ["O", 0.8457, 0.2876, 0.8581], ["O", 0.843, 0.7158, 0.6304], ["O", 0.3176, 0.8519, 0.7985], ["Al", 0.1869, 0.1905, 0.9527], ["Al", 0.7561, 0.7778, 0.6537], ["O", 0.7165, 0.5409, 0.7773], ["Al", 0.2091, 0.1097, 0.7364], ["Al", 0.7144, 0.6344, 0.7441], ["Al", 0.294, 0.7677, 0.7047], ["O", 0.3556, 0.6758, 0.9581], ["O", 0.4809, 0.2472, 0.7828], ["O", 0.6896, 0.5222, 0.7146], ["O", 0.6987, 0.0616, 0.8131], ["Al", 0.7443, 0.9083, 0.8962], ["Zn", 0.603, 0.8899, 0.8326], ["Al", 0.6831, 0.6654, 0.9447], ["Al", 0.7534, 0.4084, 0.7102], ["O", 0.7085, 0.8858, 0.6321], ["Al", 0.6511, 0.1725, 0.9436], ["O", 0.7564, 0.983, 0.8626], ["O", 0.0343, 0.034, 0.963], ["O", 0.9875, 0.6945, 0.909], ["O", 0.335, 0.4646, 0.9164], ["O", 0.924, 0.5089, 0.7251], ["O", 0.9917, 0.4898, 0.7796], ["Zn", 0.3595, 0.0116, 0.6536], ["Al", 0.3847, 0.2755, 0.8404], ["Al", 0.2466, 0.5436, 0.9315], ["O", 0.0668, 0.2752, 0.8659], ["O", 0.5291, 0.4396, 0.8262], ["O", 0.9069, 0.8283, 0.6757], ["O", 0.2415, 0.5375, 0.8238], ["O", 0.1397, 0.8035, 0.96], ["Al", 0.9998, 0.8659, 0.7722], ["O", 0.0129, 0.2682, 0.806], ["Al", 0.6511, 0.8591, 0.7058], ["O", 0.2323, 0.2637, 0.8265], ["O", 0.5406, 0.9937, 0.9578], ["Zn", 0.926, 0.5013, 0.8576], ["Al", 0.9246, 0.3458, 0.939], ["O", 0.6757, 0.3491, 0.6313], ["Al", 0.5219, 0.4266, 0.7844], ["O", 0.8359, 0.673, 0.9607], ["O", 0.8247, 0.201, 0.9618], ["O", 0.8426, 0.3842, 0.6804], ["Al", 0.162, 0.754, 0.8924], ["Al", 0.1412, 0.3526, 0.8329], ["Al", 0.9452, 0.9021, 0.7102], ["O", 0.9709, 0.5061, 0.9589], ["O", 0.3967, 0.6851, 0.7663], ["O", 0.8494, 0.9919, 0.7143], ["O", 0.4294, 0.8341, 0.8548], ["O", 0.8011, 0.1778, 0.6337], ["O", 0.2753, 0.6816, 0.9051], ["Al", 0.7958, 0.6392, 0.8916], ["Al", 0.9066, 0.3115, 0.7842], ["O", 0.778, 0.2593, 0.9151], ["Zn", 0.3127, 0.0329, 0.7976], ["O", 0.526, 0.3286, 0.6827], ["O", 0.7728, 0.3279, 0.803], ["O", 0.6439, 0.2456, 0.7265], ["O", 0.6259, 0.7372, 0.6773], ["Al", 0.4651, 0.476, 0.895], ["O", 0.5165, 0.5018, 0.7484], ["O", 0.1218, 0.0065, 0.7082], ["O", 0.8834, 0.0775, 0.9069], ["O", 0.1052, 0.1805, 0.7489], ["O", 0.1781, 0.3387, 0.9629], ["O", 0.177, 0.0025, 0.7679], ["O", 0.1491, 0.8136, 0.6352], ["O", 0.546, 0.5154, 0.963], ["O", 0.2721, 0.9359, 0.8907], ["O", 0.5115, 0.9931, 0.6325], ["O", 0.3604, 0.436, 0.7869], ["Al", 0.0141, 0.85, 0.646], ["O", 0.381, 0.1742, 0.6332], ["O", 0.8991, 0.7892, 0.7404], ["O", 0.9847, 0.4807, 0.631], ["Zn", 0.3352, 0.1259, 0.9028], ["O", 0.1103, 0.6681, 0.8598], ["O", 0.4646, 0.0069, 0.7501], ["O", 0.5337, 0.2113, 0.9163], ["O", 0.8628, 0.5805, 0.8294], ["Al", 0.0085, 0.4538, 0.7014], ["Zn", 0.5366, 0.0545, 0.7082], ["Al", 0.6642, 0.0093, 0.6485], ["O", 0.227, 0.7618, 0.7385], ["O", 0.3287, 0.6368, 0.6357], ["Al", 0.6758, 0.2878, 0.8888], ["Al", 0.7114, 0.2083, 0.8311], ["Zn", 0.1583, 0.3026, 0.9009], ["Zn", 0.9785, 0.9807, 0.9245], ["Zn", 0.8512, 0.0477, 0.7943], ["O", 0.3881, 0.2271, 0.7307], ["O", 0.1732, 0.1456, 0.916], ["O", 0.7491, 0.701, 0.8594], ["O", 0.4743, 0.6047, 0.8707], ["Al", 0.4904, 0.4047, 0.713], ["O", 0.5901, 0.1754, 0.8593], ["Al", 0.4611, 0.6278, 0.7341], ["O", 0.407, 0.3149, 0.8778], ["O", 0.499, 0.4807, 0.6344], ["Zn", 0.2309, 0.7151, 0.828]]}, "structure_after_r2scan": {"lattice_angstrom": [[9.567, 5.524, 0.0], [-9.567, 5.524, 0.0], [0.0, 0.0, 47.216]], "sites_fractional": [["Ga", 0.999, 0.501, 0.5931], ["Ga", 0.1635, 0.8306, 0.595], ["Ga", 0.0044, 0.001, 0.5945], ["Ga", 0.1681, 0.3343, 0.5877], ["Ga", 0.3377, 0.6656, 0.5974], ["Ga", 0.3357, 0.1652, 0.5953], ["Ga", 0.4999, 0.4992, 0.5955], ["Ga", 0.6718, 0.8401, 0.5939], ["Ga", 0.4998, 0.9997, 0.5945], ["Ga", 0.6651, 0.3342, 0.5924], ["Ga", 0.8316, 0.6695, 0.5929], ["Ga", 0.8304, 0.1664, 0.5949], ["N", 0.1702, 0.6665, 0.5818], ["N", 0.3309, 0.9966, 0.5814], ["N", 0.1717, 0.1692, 0.5805], ["N", 0.3354, 0.5012, 0.5807], ["N", 0.5006, 0.832, 0.5813], ["N", 0.499, 0.3338, 0.5801], ["N", 0.6632, 0.6684, 0.5809], ["N", 0.8394, 0.0062, 0.5806], ["N", 0.6661, 0.1671, 0.58], ["N", 0.8331, 0.5027, 0.58], ["N", 0.0013, 0.8328, 0.5795], ["N", 0.9986, 0.3315, 0.5807], ["Ga", 0.1682, 0.6676, 0.54], ["Ga", 0.3329, 0.9992, 0.5398], ["Ga", 0.1676, 0.1653, 0.5388], ["Ga", 0.3357, 0.5024, 0.539], ["Ga", 0.4998, 0.8329, 0.5399], ["Ga", 0.4996, 0.3335, 0.5393], ["Ga", 0.666, 0.6669, 0.5395], ["Ga", 0.8344, 0.001, 0.5395], ["Ga", 0.6661, 0.1663, 0.5391], ["Ga", 0.833, 0.5008, 0.539], ["Ga", 0.0006, 0.8331, 0.539], ["Ga", 0.998, 0.3325, 0.5386], ["N", 0.0, 0.5, 0.5257], ["N", 0.1667, 0.8333, 0.5257], ["N", 0.0, 0.0, 0.5257], ["N", 0.1667, 0.3333, 0.5257], ["N", 0.3333, 0.6667, 0.5257], ["N", 0.3333, 0.1667, 0.5257], ["N", 0.5, 0.5, 0.5257], ["N", 0.6667, 0.8333, 0.5257], ["N", 0.5, 0.0, 0.5257], ["N", 0.6667, 0.3333, 0.5257], ["N", 0.8333, 0.6667, 0.5257], ["N", 0.8333, 0.1667, 0.5257], ["Ga", 0.0, 0.5, 0.4842], ["Ga", 0.1667, 0.8333, 0.4842], ["Ga", 0.0, 0.0, 0.4842], ["Ga", 0.1667, 0.3333, 0.4842], ["Ga", 0.3333, 0.6667, 0.4842], ["Ga", 0.3333, 0.1667, 0.4842], ["Ga", 0.5, 0.5, 0.4842], ["Ga", 0.6667, 0.8333, 0.4842], ["Ga", 0.5, 0.0, 0.4842], ["Ga", 0.6667, 0.3333, 0.4842], ["Ga", 0.8333, 0.6667, 0.4842], ["Ga", 0.8333, 0.1667, 0.4842], ["N", 0.1667, 0.6667, 0.4707], ["N", 0.3333, 1.0, 0.4707], ["N", 0.1667, 0.1667, 0.4707], ["N", 0.3333, 0.5, 0.4707], ["N", 0.5, 0.8333, 0.4707], ["N", 0.5, 0.3333, 0.4707], ["N", 0.6667, 0.6667, 0.4707], ["N", 0.8333, 1.0, 0.4707], ["N", 0.6667, 0.1667, 0.4707], ["N", 0.8333, 0.5, 0.4707], ["N", 0.0, 0.8333, 0.4707], ["N", 1.0, 0.3333, 0.4707], ["Ga", 0.1667, 0.6667, 0.4292], ["Ga", 0.3333, 1.0, 0.4292], ["Ga", 0.1667, 0.1667, 0.4292], ["Ga", 0.3333, 0.5, 0.4292], ["Ga", 0.5, 0.8333, 0.4292], ["Ga", 0.5, 0.3333, 0.4292], ["Ga", 0.6667, 0.6667, 0.4292], ["Ga", 0.8333, 1.0, 0.4292], ["Ga", 0.6667, 0.1667, 0.4292], ["Ga", 0.8333, 0.5, 0.4292], ["Ga", 0.0, 0.8333, 0.4292], ["Ga", 1.0, 0.3333, 0.4292], ["N", 0.0, 0.5, 0.4157], ["N", 0.1667, 0.8333, 0.4157], ["N", 0.0, 0.0, 0.4157], ["N", 0.1667, 0.3333, 0.4157], ["N", 0.3333, 0.6667, 0.4157], ["N", 0.3333, 0.1667, 0.4157], ["N", 0.5, 0.5, 0.4157], ["N", 0.6667, 0.8333, 0.4157], ["N", 0.5, 0.0, 0.4157], ["N", 0.6667, 0.3333, 0.4157], ["N", 0.8333, 0.6667, 0.4157], ["N", 0.8333, 0.1667, 0.4157], ["Ga", 0.0, 0.5, 0.3742], ["Ga", 0.1667, 0.8333, 0.3742], ["Ga", 0.0, 0.0, 0.3742], ["Ga", 0.1667, 0.3333, 0.3742], ["Ga", 0.3333, 0.6667, 0.3742], ["Ga", 0.3333, 0.1667, 0.3742], ["Ga", 0.5, 0.5, 0.3742], ["Ga", 0.6667, 0.8333, 0.3742], ["Ga", 0.5, 0.0, 0.3742], ["Ga", 0.6667, 0.3333, 0.3742], ["Ga", 0.8333, 0.6667, 0.3742], ["Ga", 0.8333, 0.1667, 0.3742], ["N", 0.1667, 0.6667, 0.3607], ["N", 0.3333, 1.0, 0.3607], ["N", 0.1667, 0.1667, 0.3607], ["N", 0.3333, 0.5, 0.3607], ["N", 0.5, 0.8333, 0.3607], ["N", 0.5, 0.3333, 0.3607], ["N", 0.6667, 0.6667, 0.3607], ["N", 0.8333, 1.0, 0.3607], ["N", 0.6667, 0.1667, 0.3607], ["N", 0.8333, 0.5, 0.3607], ["N", 0.0, 0.8333, 0.3607], ["N", 1.0, 0.3333, 0.3607], ["H", 0.3333, 1.0, 0.3391], ["H", 0.1667, 0.1667, 0.3391], ["H", 0.3333, 0.5, 0.3391], ["H", 0.5, 0.8333, 0.3391], ["H", 0.6667, 0.6667, 0.3391], ["H", 0.6667, 0.1667, 0.3391], ["H", 0.8333, 0.5, 0.3391], ["H", 0.0, 0.8333, 0.3391], ["H", 1.0, 0.3333, 0.3391], ["Ga", 0.9947, 0.4987, 0.9991], ["Ga", 0.1629, 0.8304, 0.9976], ["Ga", 0.0005, 0.0011, 0.0009], ["Ga", 0.1674, 0.3366, 0.0016], ["Ga", 0.3313, 0.6626, 0.999], ["Ga", 0.3355, 0.1697, 0.0011], ["Ga", 0.5021, 0.4997, 0.0008], ["Ga", 0.6662, 0.8299, 0.0003], ["Ga", 0.5023, 0.9992, 0.999], ["Ga", 0.6644, 0.3294, 0.0024], ["Ga", 0.8312, 0.6664, 0.0011], ["Ga", 0.832, 0.1685, 0.9996], ["N", 0.1653, 0.6633, 0.0124], ["N", 0.3331, 0.9974, 0.0115], ["N", 0.1671, 0.1682, 0.0148], ["N", 0.3365, 0.5024, 0.0139], ["N", 0.4981, 0.831, 0.0125], ["N", 0.5001, 0.3338, 0.0152], ["N", 0.6679, 0.668, 0.0147], ["N", 0.8307, 0.9998, 0.0127], ["N", 0.6641, 0.1614, 0.0148], ["N", 0.8315, 0.4997, 0.0139], ["N", 0.9993, 0.8335, 0.0137], ["N", 0.9984, 0.3354, 0.0135], ["Ga", 0.1665, 0.6661, 0.0541], ["Ga", 0.3333, 0.9993, 0.054], ["Ga", 0.1669, 0.1671, 0.0554], ["Ga", 0.3341, 0.5008, 0.055], ["Ga", 0.4996, 0.833, 0.0544], ["Ga", 0.4999, 0.3336, 0.0556], ["Ga", 0.6671, 0.6669, 0.0554], ["Ga", 0.833, 0.0002, 0.0545], ["Ga", 0.6662, 0.1654, 0.0553], ["Ga", 0.8335, 0.5002, 0.0551], ["Ga", 0.0004, 0.8335, 0.0548], ["Ga", 0.9996, 0.3339, 0.0548], ["N", 0.0, 0.5, 0.0686], ["N", 0.1667, 0.8333, 0.0686], ["N", 0.0, 0.0, 0.0686], ["N", 0.1667, 0.3333, 0.0686], ["N", 0.3333, 0.6667, 0.0686], ["N", 0.3333, 0.1667, 0.0686], ["N", 0.5, 0.5, 0.0686], ["N", 0.6667, 0.8333, 0.0686], ["N", 0.5, 0.0, 0.0686], ["N", 0.6667, 0.3333, 0.0686], ["N", 0.8333, 0.6667, 0.0686], ["N", 0.8333, 0.1667, 0.0686], ["Ga", 0.0, 0.5, 0.11], ["Ga", 0.1667, 0.8333, 0.11], ["Ga", 0.0, 0.0, 0.11], ["Ga", 0.1667, 0.3333, 0.11], ["Ga", 0.3333, 0.6667, 0.11], ["Ga", 0.3333, 0.1667, 0.11], ["Ga", 0.5, 0.5, 0.11], ["Ga", 0.6667, 0.8333, 0.11], ["Ga", 0.5, 0.0, 0.11], ["Ga", 0.6667, 0.3333, 0.11], ["Ga", 0.8333, 0.6667, 0.11], ["Ga", 0.8333, 0.1667, 0.11], ["N", 0.1667, 0.6667, 0.1236], ["N", 0.3333, 1.0, 0.1236], ["N", 0.1667, 0.1667, 0.1236], ["N", 0.3333, 0.5, 0.1236], ["N", 0.5, 0.8333, 0.1236], ["N", 0.5, 0.3333, 0.1236], ["N", 0.6667, 0.6667, 0.1236], ["N", 0.8333, 1.0, 0.1236], ["N", 0.6667, 0.1667, 0.1236], ["N", 0.8333, 0.5, 0.1236], ["N", 0.0, 0.8333, 0.1236], ["N", 1.0, 0.3333, 0.1236], ["Ga", 0.1667, 0.6667, 0.165], ["Ga", 0.3333, 1.0, 0.165], ["Ga", 0.1667, 0.1667, 0.165], ["Ga", 0.3333, 0.5, 0.165], ["Ga", 0.5, 0.8333, 0.165], ["Ga", 0.5, 0.3333, 0.165], ["Ga", 0.6667, 0.6667, 0.165], ["Ga", 0.8333, 1.0, 0.165], ["Ga", 0.6667, 0.1667, 0.165], ["Ga", 0.8333, 0.5, 0.165], ["Ga", 0.0, 0.8333, 0.165], ["Ga", 1.0, 0.3333, 0.165], ["N", 0.0, 0.5, 0.1786], ["N", 0.1667, 0.8333, 0.1786], ["N", 0.0, 0.0, 0.1786], ["N", 0.1667, 0.3333, 0.1786], ["N", 0.3333, 0.6667, 0.1786], ["N", 0.3333, 0.1667, 0.1786], ["N", 0.5, 0.5, 0.1786], ["N", 0.6667, 0.8333, 0.1786], ["N", 0.5, 0.0, 0.1786], ["N", 0.6667, 0.3333, 0.1786], ["N", 0.8333, 0.6667, 0.1786], ["N", 0.8333, 0.1667, 0.1786], ["Ga", 0.0, 0.5, 0.22], ["Ga", 0.1667, 0.8333, 0.22], ["Ga", 0.0, 0.0, 0.22], ["Ga", 0.1667, 0.3333, 0.22], ["Ga", 0.3333, 0.6667, 0.22], ["Ga", 0.3333, 0.1667, 0.22], ["Ga", 0.5, 0.5, 0.22], ["Ga", 0.6667, 0.8333, 0.22], ["Ga", 0.5, 0.0, 0.22], ["Ga", 0.6667, 0.3333, 0.22], ["Ga", 0.8333, 0.6667, 0.22], ["Ga", 0.8333, 0.1667, 0.22], ["N", 0.1667, 0.6667, 0.2336], ["N", 0.3333, 1.0, 0.2336], ["N", 0.1667, 0.1667, 0.2336], ["N", 0.3333, 0.5, 0.2336], ["N", 0.5, 0.8333, 0.2336], ["N", 0.5, 0.3333, 0.2336], ["N", 0.6667, 0.6667, 0.2336], ["N", 0.8333, 1.0, 0.2336], ["N", 0.6667, 0.1667, 0.2336], ["N", 0.8333, 0.5, 0.2336], ["N", 0.0, 0.8333, 0.2336], ["N", 1.0, 0.3333, 0.2336], ["H", 0.3333, 1.0, 0.2552], ["H", 0.1667, 0.1667, 0.2552], ["H", 0.3333, 0.5, 0.2552], ["H", 0.5, 0.8333, 0.2552], ["H", 0.6667, 0.6667, 0.2552], ["H", 0.6667, 0.1667, 0.2552], ["H", 0.8333, 0.5, 0.2552], ["H", 0.0, 0.8333, 0.2552], ["H", 1.0, 0.3333, 0.2552], ["Al", 0.5066, 0.8198, 0.9455], ["O", 0.3963, 0.4993, 0.7036], ["O", 0.6448, 0.9972, 0.6856], ["Zn", 0.4264, 0.5826, 0.6664], ["O", 0.6385, 0.7452, 0.735], ["O", 0.8942, 0.9005, 0.7984], ["O", 0.7979, 0.7927, 0.9134], ["Zn", 0.3874, 0.987, 0.8585], ["Al", 0.8487, 0.5227, 0.7954], ["Zn", 0.5138, 0.3407, 0.9448], ["O", 0.6161, 0.5452, 0.9127], ["Al", 0.8678, 0.148, 0.8729], ["O", 0.4445, 0.7648, 0.7131], ["Al", 0.4089, 0.7173, 0.8833], ["O", 0.9837, 0.7124, 0.7859], ["O", 0.6364, 0.2927, 0.965], ["O", 0.8476, 0.1649, 0.7604], ["Al", 0.3678, 0.5822, 0.7984], ["Al", 0.5697, 0.597, 0.8418], ["Al", 0.8209, 0.345, 0.646], ["Zn", 0.1734, 0.2511, 0.7848], ["O", 0.3332, 0.1998, 0.9628], ["O", 0.5332, 0.6905, 0.8164], ["O", 0.35, 0.9269, 0.6881], ["Al", 0.9766, 0.6633, 0.9462], ["Al", 0.3548, 0.8257, 0.7641], ["O", 0.7544, 0.458, 0.8835], ["O", 0.3261, 0.0881, 0.8348], ["O", 0.0087, 0.3032, 0.7084], ["O", 0.6425, 0.7949, 0.9605], ["O", 0.0467, 0.0026, 0.6309], ["Al", 0.5135, 0.3377, 0.6475], ["Al", 0.9444, 0.1613, 0.7307], ["Al", 0.4939, 0.1788, 0.7512], ["Zn", 0.0423, 0.6342, 0.7541], ["Zn", 0.8622, 0.7507, 0.8243], ["O", 0.0657, 0.4007, 0.9199], ["O", 0.5505, 0.8183, 0.9088], ["O", 0.1507, 0.6083, 0.6884], ["Zn", 0.1559, 0.6355, 0.6486], ["O", 0.8216, 0.2724, 0.8593], ["O", 0.8386, 0.7141, 0.6306], ["O", 0.3063, 0.8414, 0.7989], ["Al", 0.1801, 0.1941, 0.9517], ["Al", 0.7498, 0.7731, 0.6542], ["O", 0.7064, 0.536, 0.7778], ["Al", 0.2001, 0.1041, 0.7363], ["Al", 0.7053, 0.6289, 0.7444], ["Al", 0.2865, 0.7645, 0.7052], ["O", 0.3471, 0.6673, 0.9585], ["O", 0.4724, 0.2413, 0.7834], ["O", 0.6821, 0.5156, 0.715], ["O", 0.6828, 0.0512, 0.8128], ["Al", 0.7295, 0.8922, 0.895], ["Zn", 0.5849, 0.8785, 0.832], ["Al", 0.6763, 0.6614, 0.9441], ["Al", 0.7487, 0.404, 0.7117], ["O", 0.7063, 0.8847, 0.6325], ["Al", 0.6362, 0.1646, 0.9429], ["O", 0.7398, 0.9683, 0.8618], ["O", 0.0273, 0.0393, 0.9631], ["O", 0.9743, 0.6815, 0.9089], ["O", 0.3229, 0.45, 0.9167], ["O", 0.9184, 0.5003, 0.7266], ["O", 0.9817, 0.4844, 0.7813], ["Zn", 0.3589, 0.0143, 0.6545], ["Al", 0.3702, 0.2639, 0.84], ["Al", 0.2341, 0.5268, 0.9327], ["O", 0.0468, 0.2617, 0.865], ["O", 0.5153, 0.4303, 0.8266], ["O", 0.9, 0.8231, 0.6762], ["O", 0.2275, 0.5252, 0.8235], ["O", 0.1284, 0.7953, 0.9605], ["Al", 0.9887, 0.8599, 0.7726], ["O", 0.9962, 0.2559, 0.8059], ["Al", 0.6443, 0.8548, 0.7062], ["O", 0.2174, 0.2525, 0.8264], ["O", 0.5313, 0.9859, 0.9579], ["Zn", 0.9107, 0.4902, 0.8575], ["Al", 0.9127, 0.3374, 0.9385], ["O", 0.6721, 0.3487, 0.6318], ["Al", 0.5117, 0.42, 0.7846], ["O", 0.8281, 0.6676, 0.9609], ["O", 0.8159, 0.196, 0.962], ["O", 0.8358, 0.3831, 0.6811], ["Al", 0.1486, 0.7397, 0.8925], ["Al", 0.1253, 0.3406, 0.8324], ["Al", 0.9385, 0.8978, 0.7106], ["O", 0.9624, 0.4991, 0.9589], ["O", 0.3852, 0.6766, 0.7664], ["O", 0.8427, 0.9871, 0.7144], ["O", 0.4133, 0.8214, 0.8552], ["O", 0.798, 0.177, 0.6343], ["O", 0.2618, 0.6684, 0.906], ["Al", 0.7819, 0.6271, 0.8913], ["Al", 0.8939, 0.3047, 0.7844], ["O", 0.7652, 0.2519, 0.9153], ["Zn", 0.2992, 0.0212, 0.7975], ["O", 0.5102, 0.324, 0.6826], ["O", 0.7605, 0.321, 0.8036], ["O", 0.6341, 0.2398, 0.7268], ["O", 0.6181, 0.7333, 0.6774], ["Al", 0.4521, 0.4644, 0.8946], ["O", 0.5086, 0.4978, 0.7485], ["O", 0.1151, 0.0004, 0.7081], ["O", 0.8641, 0.0627, 0.9063], ["O", 0.096, 0.1752, 0.7485], ["O", 0.1751, 0.3448, 0.963], ["O", 0.1658, 0.9976, 0.768], ["O", 0.143, 0.8102, 0.6354], ["O", 0.5414, 0.5123, 0.9632], ["O", 0.2551, 0.9226, 0.891], ["O", 0.5095, 0.9923, 0.633], ["O", 0.3489, 0.4258, 0.7867], ["Al", 0.0092, 0.8477, 0.6468], ["O", 0.3798, 0.1732, 0.6329], ["O", 0.89, 0.7836, 0.7406], ["O", 0.9803, 0.4784, 0.6314], ["Zn", 0.3202, 0.115, 0.9019], ["O", 0.0977, 0.6518, 0.8602], ["O", 0.4554, 0.0013, 0.7508], ["O", 0.5213, 0.2006, 0.9159], ["O", 0.8497, 0.5758, 0.8301], ["Al", 0.0021, 0.4498, 0.7018], ["Zn", 0.5303, 0.0475, 0.7092], ["Al", 0.6615, 0.0077, 0.6492], ["O", 0.2188, 0.7576, 0.7389], ["O", 0.323, 0.6332, 0.6357], ["Al", 0.6651, 0.2753, 0.8876], ["Al", 0.6927, 0.1965, 0.8307], ["Zn", 0.1467, 0.2946, 0.8987], ["Zn", 0.9642, 0.9771, 0.925], ["Zn", 0.8385, 0.0412, 0.794], ["O", 0.379, 0.2227, 0.7313], ["O", 0.16, 0.1395, 0.9158], ["O", 0.7339, 0.6934, 0.8601], ["O", 0.4589, 0.5928, 0.8708], ["Al", 0.4812, 0.3998, 0.7135], ["O", 0.5697, 0.1626, 0.8587], ["Al", 0.4525, 0.6234, 0.7345], ["O", 0.3906, 0.3026, 0.8776], ["O", 0.4962, 0.4803, 0.6341], ["Zn", 0.2149, 0.701, 0.8277]]}, "definitions": "The barrier for holes is the channel's valence edge less the insulator's, and that for electrons is the insulator's conduction edge less the channel's. By our own rule, the glass's valence edge passes over one filled level for every 20 anions, which in oxides usually puts it 0.2 to 0.7 eV under the highest, and with nitrogen can put it further. Its conduction edge passes over up to as many empty levels that are spread over fewer than ten atoms.", "run_times": ["r²SCAN and HSE06 on the channel's crystal (4 atoms): 11 s on 16 vCPUs (Intel Xeon).", "melt, quench and vibrations of the glass with PET-MAD, 6 runs (127 atoms): 2,725 to 2,866 s each on 4 vCPUs (AMD EPYC).", "r²SCAN relaxation of the glass in the DFT code, 6 runs (127 atoms): 168 to 658 s each on 16 vCPUs (AMD EPYC, Intel Xeon).", "levels of the glass in the DFT code, once with HSE06 and twice with dielectric-dependent PBE0, 6 runs (127 atoms): 252 to 1,050 s each on 16 vCPUs (AMD EPYC, Intel Xeon).", "melt and quench of the insulator on the channel with PET-MAD, 10 runs (311 atoms): 808 to 1,613 s each on 16 vCPUs (AMD EPYC, Intel Xeon).", "r²SCAN relaxation of the stack in the DFT code, 10 runs (401 atoms): 300 to 1,092 s each on 16 vCPUs (AMD EPYC, Intel Xeon)."]}